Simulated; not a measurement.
{"formula": "Ta3Nb2W", "space_group": "P2_1/m", "property": "plasma frequency and Fermi velocity", "method": {"name": "r²SCAN", "program": "The DFT code and BoltzTraP2 26.3.1", "known_error": "In our tests on 28 metals, its plasma frequencies missed the measured ones by 13% in the median and were mostly too high, most of all in the magnets Fe and FeSn, at 1.7 and 2.6 times the measured."}, "notes": ["BoltzTraP2 interpolated the bands from 5490 irreducible k-points. The sums over the Fermi surface are at 300 K, without spin–orbit coupling. The plasma frequency is Drude's, unscreened. All electrons are taken to have one mean free path λ, which isn't calculated. Correlations that make electrons heavier are left out."], "values": {"plasma_frequency_eV": 6.87, "rms_fermi_velocity_1e5_m_per_s": 5.37, "resistivity_times_mean_free_path_1e-16_ohm_m2": 5.91, "lowest_plasma_frequency_eV": 5.41, "highest_plasma_frequency_eV": 7.71, "resistivity_times_mean_free_path_along_best_axis_1e-16_ohm_m2": 4.52, "resistivity_times_mean_free_path_along_worst_axis_1e-16_ohm_m2": 10.3}, "structure": {"cell": {"a": 6.582, "b": 3.263, "c": 9.853, "beta": 90.79}, "sites": [["Ta", "2e", 0.1198, 0.25, 0.4126], ["Ta", "2e", 0.6256, 0.25, 0.7528], ["Ta", "2e", 0.6314, 0.25, 0.0854], ["Nb", "2e", 0.1177, 0.25, 0.0873], ["Nb", "2e", 0.628, 0.25, 0.4139], ["W", "2e", 0.1274, 0.25, 0.7479]], "relaxed_in": "r²SCAN", "starting_structure": "a calculated one from the Alexandria database"}, "ground_state": {"method": "r²SCAN", "program": "dft", "energy_above_hull_meV_per_atom": 23, "magnetic_order": "none"}, "notes_on_the_results": {"notes": ["The plasma frequency is 7.71 eV along b, 7.26 along a and 5.41 along c, with a root mean square of 6.87. On their own k-mesh, these sums have 1.10 states per eV and atom at the Fermi level.", "The resistivity times λ is 4.52 × 10⁻¹⁶ Ω m² along b, 5.29 along a and 10.3 along c, with a harmonic mean of 5.91.", "The remaining notes are on the crystal's structure and ground state.", "Another structure of this formula, one from Alexandria in space group Imma, lies 5 meV per atom below the crystal."]}, "run_times": {"this_property": ["r²SCAN single point with band energies, 14 runs (12 atoms, 200 k-points): from 8 s (bands at 104 k-points) to 1.8 min (bands at 1,098 k-points) on 16 vCPUs, summing to 9.2 min.", "BoltzTraP2, band interpolation and Boltzmann transport, 4 runs (12 atoms): from 12 s (16 bands, 270 irreducible k-points) to 31 s (16 bands, 1,988 irreducible k-points) on 4 vCPUs (AMD EPYC), summing to 68 s.", "BoltzTraP2, band interpolation and Boltzmann transport (12 atoms, 16 bands, 5,490 irreducible k-points): 87 s on 32 vCPUs (Intel Xeon).", "Together these used 3.3 vCPU-hours."]}}